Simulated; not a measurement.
{"material": "amorphous P₂O₅ on monolayer WSe₂", "family": "amorphous insulators on monolayer channels", "design": {"channel": "WSe2", "host": "P", "guest": null, "share": 0.3, "nitrogen": 0}, "what": "one periodic stack of amorphous P₂O₅ and monolayer WSe₂, with two interfaces", "formula": "W12H8O99P38Se24", "method": "A stack is periodic, with one perfect trigonal prismatic sheet of 12 formula units between the two faces of a film of the insulator. The film was melted and quenched alone by the learned potential PET-MAD, with every mass set to 25 u, and four hydrogens on each face, which extra anions balance (two H₂O in an oxide). Restraints kept it within 21 Å, the anions apart, and each hydrogen on an anion near its face. That potential, with D3's dispersion, laid the sheet on the film and set the stack's height. Then r²SCAN+rVV10 relaxed its atoms for up to about eight steps at Γ, and r²SCAN at one other k-point lined up the sheet and the film's middle by the potentials at their atoms. The insulator's edges are medians over 6 cells of the glass alone, which PET-MAD quenched and r²SCAN relaxed. They are from PBE0 with 1/ε∞ of exact exchange, in one snapshot of PET-MAD's zero-point and 300 K vibrations. The sheet is cut from the 2H crystal, as r²SCAN+rVV10 relaxes that. Its edges are the free sheet's in HSE06, each moved as spin–orbit coupling moves r²SCAN's. The code is our DFT code, but for the crystal, the spin–orbit shifts and the glass's ε∞, which are VASP's.", "check_against_measurements": {"summary": "This method failed its check, against 20 barriers for holes by photoemission on MoS₂ and WS₂ of one or more layers. A change of insulator was 1.31 eV off (root mean square), where 0.5 was allowed and predicting no change gives 1.28. The values were 1.0 eV off, and the worst, one each of TiO₂ and ZnO, 2.5 eV. Three changes of channel on silica were 0.95 eV off, against 0.57. Six conduction edges by internal photoemission were from 0.4 eV too low to 1.4 eV too high. These figures are from before hydrogen was tethered to the anions in the melt. The channel's gap, which the barrier for electrons subtracts, is unchecked, as are the density, the permittivity and the bonds.", "properties": {}}, "caveats": ["The barriers rest on the dipoles of the film's faces, which the potential and the assumed amount of hydrogen set, and the standard errors leave that out. The potential feels no long-range field, and nothing keeps a film unpolarised. So a stack's barriers are for the film's middle, between faces whose own can differ by 2 eV. An insulator that is grown on a sheet may meet it quite differently, and its screening of the sheet's gap isn't included.", "A stack has a gap if r²SCAN gives it over 0.3 eV at its one k-point. The others are averaged in, and the mean is unsound if they are the majority.", "By our own rule, a cell is partly crystallised if its cations' strongest Bragg peak is over half a perfect crystal's. Glassy ones have 0.15 to 0.4 of it, and some lie between.", "The hybrid's gaps of these glasses can miss those of real films by about 2 eV either way. Silica's is 9.9 eV against a measured 8.9 (Afanas'ev and Stesmans, 2000).", "The quick quench leaves defects in some films, such as molecules of water, or silicon with under four anions."], "this_stack": {"electron_barrier_ev": 0.684, "hole_barrier_ev": 6.461, "r2scan_gap_at_one_k_point_ev": 1.812}, "mean_of_all_stacks": {"electron_barrier_ev": 1.637, "hole_barrier_ev": 5.508, "percent_with_a_gap": 87.5}, "partly_crystallised": false, "strongest_bragg_peak_of_the_cations": 0.211, "closest_pair_across_without_hydrogen": {"atoms": "Se–O", "angstrom": 2.97}, "hydrogens_on_no_anion": 0, "quench_ps": 14.4, "structure_from_learned_potential": {"lattice_angstrom": [[11.424, 0.0, 0.0], [-5.712, 9.894, 0.0], [0.0, 0.0, 27.389]], "sites_fractional": [["W", 0.1524, 0.6479, 0.0681], ["Se", 0.819, 0.3129, 0.0075], ["Se", 0.8178, 0.3144, 0.1292], ["W", 0.3183, 0.9806, 0.0671], ["Se", 0.9856, 0.6464, 0.0071], ["Se", 0.9826, 0.6464, 0.1272], ["W", 0.1523, 0.1474, 0.0676], ["Se", 0.8186, 0.8151, 0.0064], ["Se", 0.8187, 0.8144, 0.1279], ["W", 0.3207, 0.4822, 0.0683], ["Se", 0.9857, 0.1487, 0.0074], ["Se", 0.9861, 0.147, 0.1291], ["W", 0.4859, 0.815, 0.0678], ["Se", 0.1528, 0.4799, 0.009], ["Se", 0.1526, 0.4815, 0.1292], ["W", 0.4854, 0.315, 0.0672], ["Se", 0.1521, 0.9813, 0.0062], ["Se", 0.1511, 0.9794, 0.1276], ["W", 0.6517, 0.6482, 0.0674], ["Se", 0.3185, 0.3151, 0.0067], ["Se", 0.3192, 0.3146, 0.1281], ["W", 0.8185, 0.9813, 0.0679], ["Se", 0.4851, 0.648, 0.0068], ["Se", 0.4869, 0.6494, 0.1288], ["W", 0.6518, 0.1475, 0.0681], ["Se", 0.3187, 0.8135, 0.0066], ["Se", 0.319, 0.8153, 0.1284], ["W", 0.8171, 0.4794, 0.0673], ["Se", 0.4858, 0.1479, 0.0066], ["Se", 0.484, 0.1476, 0.1281], ["W", 0.9848, 0.8141, 0.0669], ["Se", 0.6521, 0.4813, 0.0064], ["Se", 0.6518, 0.4815, 0.1282], ["W", 0.9846, 0.3135, 0.0689], ["Se", 0.6522, 0.9816, 0.007], ["Se", 0.6525, 0.9814, 0.129], ["O", 0.8597, 0.1779, 0.555], ["P", 0.0648, 0.7528, 0.761], ["P", 0.004, 0.4387, 0.4576], ["O", 0.1062, 0.8764, 0.6053], ["O", 0.0031, 0.2203, 0.3363], ["P", 0.5137, 0.2182, 0.4175], ["P", 0.2056, 0.513, 0.5389], ["O", 0.0155, 0.4572, 0.9155], ["P", 0.02, 0.5993, 0.2663], ["O", 0.3452, 0.7641, 0.7406], ["O", 0.4486, 0.424, 0.7804], ["O", 0.7632, 0.362, 0.7736], ["O", 0.2304, 0.2837, 0.3621], ["O", 0.7094, 0.5769, 0.3499], ["O", 0.8965, 0.4844, 0.2492], ["O", 0.6227, 0.8862, 0.2544], ["P", 0.3356, 0.3214, 0.4032], ["O", 0.3029, 0.7511, 0.6469], ["O", 0.8084, 0.1844, 0.6734], ["O", 0.038, 0.7901, 0.5212], ["O", 0.0439, 0.0529, 0.8276], ["P", 0.6575, 0.5808, 0.4966], ["O", 0.2325, 0.067, 0.8817], ["P", 0.3376, 0.1308, 0.6784], ["O", 0.2244, 0.5367, 0.699], ["O", 0.7725, 0.0248, 0.3259], ["P", 0.4261, 0.4647, 0.5614], ["O", 0.5703, 0.629, 0.2504], ["O", 0.4132, 0.212, 0.6287], ["O", 0.1232, 0.4788, 0.5904], ["O", 0.125, 0.5643, 0.2894], ["O", 0.3767, 0.202, 0.4022], ["O", 0.1639, 0.734, 0.7971], ["O", 0.223, 0.5492, 0.7892], ["O", 0.0129, 0.7129, 0.3006], ["O", 0.0383, 0.0615, 0.3956], ["O", 0.5153, 0.553, 0.5174], ["P", 0.541, 0.1217, 0.5149], ["P", 0.0517, 0.8156, 0.2545], ["P", 0.0033, 0.5036, 0.6047], ["O", 0.9125, 0.8172, 0.87], ["O", 0.4169, 0.0994, 0.5502], ["O", 0.4706, 0.5058, 0.611], ["O", 0.0978, 0.7208, 0.2259], ["O", 0.6029, 0.9424, 0.6877], ["O", 0.6264, 0.3604, 0.4011], ["O", 0.356, 0.2488, 0.7125], ["P", 0.619, 0.4967, 0.3885], ["O", 0.9556, 0.4602, 0.8309], ["O", 0.3001, 0.6544, 0.5301], ["O", 0.7029, 0.8045, 0.7161], ["O", 0.4302, 0.8607, 0.3928], ["O", 0.2471, 0.5134, 0.8963], ["O", 0.3788, 0.7621, 0.8347], ["O", 0.0034, 0.444, 0.7448], ["O", 0.9725, 0.4951, 0.6561], ["O", 0.315, 0.9726, 0.348], ["P", 0.8372, 0.8539, 0.4619], ["O", 0.7858, 0.4396, 0.8976], ["P", 0.8668, 0.1893, 0.304], ["O", 0.4644, 0.4357, 0.3745], ["O", 0.9745, 0.0098, 0.6104], ["P", 0.3659, 0.1867, 0.575], ["O", 0.8515, 0.3263, 0.4842], ["P", 0.9951, 0.7432, 0.5756], ["O", 0.744, 0.7381, 0.5008], ["O", 0.3174, 0.6377, 0.3474], ["P", 0.0534, 0.8898, 0.4787], ["O", 0.096, 0.4206, 0.5025], ["O", 0.5696, 0.7988, 0.3413], ["O", 0.0394, 0.8544, 0.7898], ["P", 0.8274, 0.2778, 0.5378], ["O", 0.9442, 0.8329, 0.2339], ["O", 0.47, 0.6917, 0.6879], ["O", 0.2801, 0.1676, 0.7966], ["O", 0.6589, 0.8117, 0.6228], ["O", 0.1872, 0.9511, 0.2644], ["P", 0.0987, 0.0081, 0.6146], ["O", 0.2782, 0.4231, 0.5482], ["P", 0.6332, 0.2656, 0.7389], ["P", 0.7192, 0.0836, 0.7077], ["O", 0.6377, 0.3242, 0.6918], ["P", 0.6148, 0.8121, 0.6717], ["O", 0.7049, 0.4942, 0.5157], ["P", 0.9303, 0.5043, 0.8881], ["O", 0.2109, 0.1105, 0.5736], ["O", 0.1926, 0.977, 0.4643], ["P", 0.2087, 0.1023, 0.2655], ["O", 0.664, 0.2273, 0.5443], ["O", 0.5362, 0.1102, 0.3943], ["O", 0.9252, 0.6083, 0.769], ["O", 0.1319, 0.3156, 0.7479], ["O", 0.4629, 0.665, 0.4205], ["O", 0.8972, 0.1814, 0.2525], ["O", 0.5295, 0.9983, 0.4968], ["O", 0.9339, 0.7977, 0.4406], ["O", 0.8287, 0.8718, 0.7935], ["O", 0.5152, 0.2388, 0.7747], ["O", 0.0133, 0.6609, 0.8849], ["O", 0.5439, 0.999, 0.3184], ["O", 0.1049, 0.782, 0.7107], ["O", 0.5223, 0.2137, 0.4733], ["O", 0.8575, 0.695, 0.5907], ["O", 0.3425, 0.7867, 0.2745], ["P", 0.8343, 0.9273, 0.7396], ["O", 0.3532, 0.1887, 0.2888], ["O", 0.2099, 0.2803, 0.8623], ["O", 0.185, 0.0657, 0.663], ["O", 0.4222, 0.3202, 0.5479], ["P", 0.6324, 0.9271, 0.3053], ["O", 0.9609, 0.9723, 0.7147], ["P", 0.2891, 0.7101, 0.7931], ["P", 0.3319, 0.6925, 0.6883], ["O", 0.9621, 0.956, 0.4962], ["O", 0.763, 0.894, 0.4302], ["O", 0.881, 0.4115, 0.5701], ["O", 0.3136, 0.3499, 0.4526], ["P", 0.0803, 0.1527, 0.3545], ["P", 0.4404, 0.9777, 0.3595], ["P", 0.4471, 0.7337, 0.3791], ["P", 0.148, 0.4485, 0.7449], ["P", 0.2023, 0.1517, 0.8503], ["P", 0.4001, 0.2836, 0.7691], ["O", 0.7878, 0.0363, 0.7485], ["O", 0.3851, 0.0426, 0.6961], ["O", 0.0581, 0.6501, 0.5812], ["O", 0.0198, 0.3719, 0.4149], ["P", 0.2874, 0.6473, 0.2904], ["P", 0.9563, 0.898, 0.8255], ["O", 0.8062, 0.263, 0.3259], ["O", 0.1087, 0.0878, 0.307], ["O", 0.1919, 0.1485, 0.218], ["O", 0.6329, 0.5652, 0.4387], ["O", 0.3233, 0.551, 0.2639], ["O", 0.0174, 0.5725, 0.4618], ["O", 0.6373, 0.1294, 0.743], ["P", 0.9114, 0.4679, 0.7795], ["H", 0.6246, 0.6167, 0.2748], ["H", 0.6086, 0.7275, 0.2477], ["H", 0.4255, 0.5821, 0.2599], ["H", 0.4226, 0.2304, 0.2641], ["H", 0.2455, 0.434, 0.8809], ["H", 0.1178, 0.487, 0.9045], ["H", 0.9639, 0.7127, 0.8819], ["H", 0.3067, 0.5941, 0.878]]}, "structure_after_r2scan": {"lattice_angstrom": [[11.424, 0.0, 0.0], [-5.712, 9.894, 0.0], [0.0, 0.0, 27.389]], "sites_fractional": [["W", 0.1079, 0.6043, 0.0743], ["Se", 0.7747, 0.27, 0.0131], ["Se", 0.7737, 0.2711, 0.1355], ["W", 0.274, 0.9372, 0.074], ["Se", 0.9406, 0.6038, 0.0131], ["Se", 0.9382, 0.6021, 0.1339], ["W", 0.1078, 0.1048, 0.0747], ["Se", 0.7742, 0.7716, 0.013], ["Se", 0.7743, 0.7711, 0.1353], ["W", 0.2758, 0.4381, 0.0751], ["Se", 0.9415, 0.1049, 0.0136], ["Se", 0.9405, 0.104, 0.1359], ["W", 0.441, 0.7719, 0.0742], ["Se", 0.1096, 0.4367, 0.015], ["Se", 0.1078, 0.4379, 0.136], ["W", 0.4411, 0.2713, 0.0739], ["Se", 0.1076, 0.9385, 0.0133], ["Se", 0.107, 0.9368, 0.135], ["W", 0.6081, 0.6048, 0.0741], ["Se", 0.274, 0.2715, 0.0135], ["Se", 0.276, 0.2716, 0.1354], ["W", 0.7745, 0.938, 0.0744], ["Se", 0.4405, 0.6044, 0.0133], ["Se", 0.4425, 0.6064, 0.1353], ["W", 0.608, 0.1047, 0.0742], ["Se", 0.2739, 0.7707, 0.013], ["Se", 0.2743, 0.7712, 0.1353], ["W", 0.7728, 0.4359, 0.0736], ["Se", 0.441, 0.1042, 0.0131], ["Se", 0.4407, 0.1043, 0.135], ["W", 0.9403, 0.771, 0.0739], ["Se", 0.6069, 0.4377, 0.0128], ["Se", 0.6077, 0.4376, 0.135], ["W", 0.9405, 0.2705, 0.0749], ["Se", 0.6081, 0.9382, 0.0132], ["Se", 0.6078, 0.9385, 0.1353], ["O", 0.8846, 0.2044, 0.5466], ["P", 0.0885, 0.7629, 0.7608], ["P", 0.0295, 0.4782, 0.4528], ["O", 0.1122, 0.8886, 0.6085], ["O", 0.0053, 0.2175, 0.3311], ["P", 0.5207, 0.2323, 0.409], ["P", 0.2256, 0.5351, 0.5339], ["O", 0.0001, 0.4457, 0.9178], ["P", 0.0023, 0.5917, 0.2803], ["O", 0.3608, 0.7776, 0.7348], ["O", 0.4849, 0.4415, 0.7755], ["O", 0.7898, 0.3738, 0.771], ["O", 0.2328, 0.3011, 0.3611], ["O", 0.7144, 0.5988, 0.3447], ["O", 0.8709, 0.4731, 0.2752], ["O", 0.6219, 0.8744, 0.2546], ["P", 0.3433, 0.3385, 0.3996], ["O", 0.3272, 0.765, 0.6411], ["O", 0.8398, 0.1951, 0.6713], ["O", 0.0659, 0.8235, 0.5217], ["O", 0.0672, 0.0684, 0.8211], ["P", 0.669, 0.5915, 0.4907], ["O", 0.2552, 0.0802, 0.874], ["P", 0.3643, 0.1503, 0.6734], ["O", 0.2431, 0.5511, 0.6936], ["O", 0.7707, 0.0188, 0.3268], ["P", 0.4404, 0.4788, 0.5569], ["O", 0.5553, 0.61, 0.2528], ["O", 0.4365, 0.2292, 0.6228], ["O", 0.1396, 0.4978, 0.5845], ["O", 0.1174, 0.5594, 0.2944], ["O", 0.3829, 0.2177, 0.396], ["O", 0.1872, 0.7404, 0.7956], ["O", 0.2549, 0.5646, 0.7837], ["O", 0.0187, 0.7166, 0.3145], ["O", 0.0452, 0.0986, 0.4057], ["O", 0.5312, 0.5693, 0.514], ["P", 0.5615, 0.1426, 0.5052], ["P", 0.026, 0.804, 0.2659], ["P", 0.0178, 0.5191, 0.5985], ["O", 0.943, 0.837, 0.8691], ["O", 0.4433, 0.1217, 0.5436], ["O", 0.4832, 0.5155, 0.6069], ["O", 0.054, 0.6997, 0.2349], ["O", 0.63, 0.9551, 0.6846], ["O", 0.6312, 0.3755, 0.3923], ["O", 0.3913, 0.2706, 0.7071], ["P", 0.6239, 0.5131, 0.3821], ["O", 0.9816, 0.4721, 0.83], ["O", 0.3223, 0.6769, 0.5276], ["O", 0.7187, 0.8095, 0.7153], ["O", 0.4264, 0.8693, 0.3897], ["O", 0.2322, 0.5188, 0.8874], ["O", 0.419, 0.7874, 0.8262], ["O", 0.03, 0.4647, 0.7423], ["O", 0.9805, 0.4985, 0.6495], ["O", 0.3189, 0.9851, 0.3427], ["P", 0.8522, 0.8703, 0.4603], ["O", 0.7916, 0.4581, 0.8865], ["P", 0.852, 0.1898, 0.313], ["O", 0.4691, 0.4534, 0.3696], ["O", 0.0009, 0.0414, 0.6077], ["P", 0.386, 0.201, 0.5695], ["O", 0.8782, 0.3507, 0.4745], ["P", 0.0104, 0.7628, 0.5738], ["O", 0.7607, 0.747, 0.4969], ["O", 0.3144, 0.6371, 0.3507], ["P", 0.072, 0.9186, 0.4786], ["O", 0.1185, 0.4475, 0.496], ["O", 0.5656, 0.7981, 0.3427], ["O", 0.0699, 0.8685, 0.7894], ["P", 0.8502, 0.3017, 0.528], ["O", 0.9091, 0.818, 0.2558], ["O", 0.4893, 0.704, 0.6848], ["O", 0.306, 0.1849, 0.7897], ["O", 0.6832, 0.8184, 0.6214], ["O", 0.1651, 0.941, 0.2654], ["P", 0.1186, 0.0284, 0.6135], ["O", 0.294, 0.442, 0.5435], ["P", 0.6629, 0.2788, 0.7357], ["P", 0.7482, 0.0947, 0.7053], ["O", 0.6684, 0.3352, 0.6881], ["P", 0.6361, 0.821, 0.6697], ["O", 0.7125, 0.5009, 0.5092], ["P", 0.9366, 0.5119, 0.8882], ["O", 0.2312, 0.1147, 0.5698], ["O", 0.2105, 0.0104, 0.4648], ["P", 0.1826, 0.0895, 0.2687], ["O", 0.6872, 0.2486, 0.5333], ["O", 0.5387, 0.1207, 0.3877], ["O", 0.9471, 0.6212, 0.7698], ["O", 0.1548, 0.3307, 0.742], ["O", 0.4626, 0.6813, 0.4241], ["O", 0.8578, 0.2011, 0.26], ["O", 0.5474, 0.018, 0.4874], ["O", 0.9579, 0.8244, 0.4395], ["O", 0.8537, 0.8784, 0.7909], ["O", 0.5412, 0.2489, 0.7699], ["O", 0.0348, 0.6673, 0.887], ["O", 0.5464, 0.9991, 0.3146], ["O", 0.1245, 0.7881, 0.7099], ["O", 0.5369, 0.2328, 0.4652], ["O", 0.8692, 0.7082, 0.5849], ["O", 0.3337, 0.7833, 0.2782], ["P", 0.8551, 0.9299, 0.7373], ["O", 0.3387, 0.1833, 0.278], ["O", 0.2351, 0.2977, 0.8548], ["O", 0.2104, 0.0924, 0.6599], ["O", 0.4312, 0.3329, 0.5425], ["P", 0.6324, 0.9217, 0.3043], ["O", 0.9769, 0.9673, 0.7099], ["P", 0.3173, 0.7245, 0.7892], ["P", 0.3511, 0.7064, 0.6837], ["O", 0.9709, 0.972, 0.4969], ["O", 0.7735, 0.9057, 0.4291], ["O", 0.9017, 0.4356, 0.5605], ["O", 0.3319, 0.3677, 0.4501], ["P", 0.0829, 0.1629, 0.3582], ["P", 0.4411, 0.9833, 0.3536], ["P", 0.4433, 0.7398, 0.3802], ["P", 0.172, 0.4643, 0.7409], ["P", 0.226, 0.1681, 0.8442], ["P", 0.4306, 0.3, 0.7647], ["O", 0.8146, 0.0438, 0.7456], ["O", 0.4059, 0.0559, 0.6891], ["O", 0.0743, 0.6704, 0.5794], ["O", 0.0586, 0.4367, 0.4064], ["P", 0.2786, 0.643, 0.2932], ["P", 0.9846, 0.913, 0.8239], ["O", 0.8026, 0.2481, 0.3495], ["O", 0.1185, 0.0768, 0.3219], ["O", 0.1261, 0.1286, 0.229], ["O", 0.6383, 0.5767, 0.4338], ["O", 0.3143, 0.5465, 0.2675], ["O", 0.034, 0.6046, 0.4662], ["O", 0.6662, 0.1412, 0.74], ["P", 0.9372, 0.4815, 0.7796], ["H", 0.6157, 0.6094, 0.2776], ["H", 0.5973, 0.7049, 0.2427], ["H", 0.4169, 0.5752, 0.2627], ["H", 0.3824, 0.2392, 0.2496], ["H", 0.2413, 0.4401, 0.8792], ["H", 0.1016, 0.4776, 0.9098], ["H", 0.9934, 0.7259, 0.8871], ["H", 0.3138, 0.5836, 0.9035]]}, "definitions": "The barrier for holes is the channel's valence edge less the insulator's, and that for electrons is the insulator's conduction edge less the channel's. By our own rule, the glass's valence edge passes over one filled level for every 20 anions, which in oxides usually puts it 0.2 to 0.7 eV under the highest, and with nitrogen can put it further. Its conduction edge passes over up to as many empty levels that are spread over fewer than ten atoms.", "run_times": ["r²SCAN and HSE06 on the channel in our DFT code, 2 runs (3 to 12 atoms): 24 to 45 s each on 16 vCPUs (AMD EPYC, Intel Xeon).", "melt, quench and vibrations of the glass with PET-MAD, 6 runs (112 atoms): 2,227 to 4,585 s each on 4 vCPUs (AMD EPYC).", "r²SCAN relaxation of the glass in our DFT code, 6 runs (112 atoms): 419 to 1,302 s each on 16 vCPUs (AMD EPYC, Intel Xeon).", "levels of the glass in our DFT code, once with HSE06 and twice with dielectric-dependent PBE0, 6 runs (112 atoms): 231 to 445 s each on 16 vCPUs (AMD EPYC, Intel Xeon).", "melt and quench of the film with PET-MAD, 16 runs (145 atoms): 1,246 to 2,628 s each on 4 vCPUs (AMD EPYC, Intel Xeon).", "relaxation of the sheet on the film with PET-MAD and D3, 16 runs (181 atoms): 452 to 1,243 s each on 4 vCPUs (AMD EPYC).", "r²SCAN+rVV10 relaxation of the stack in our DFT code, 16 runs (181 atoms): 85 to 375 s each on 16 vCPUs (AMD EPYC, Intel Xeon)."]}